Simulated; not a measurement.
{"formula": "EuPd2Si2", "space_group": "I4/mmm", "property": "relaxed structure and ground state", "method": {"name": "rVV10", "program": "VASP 6.6.1", "in_general": "The crystal is relaxed with density functional theory in VASP, a plane-wave PAW code, using rVV10, a nonlocal van der Waals functional, with spin. DFT starts from a learned potential's guess (PET-MAD or PET-OMat) where that lies near the starting structure, and from the starting structure too where the guess goes far. A few collinear magnetic orders are tried wherever a moment survives, and the relaxation keeps the starting symmetry unless such an order lowers it. All this is at 0 K, for perfectly ordered crystals, without zero-point energy, spin–orbit coupling or a Hubbard U. VASP gives the energies, forces and stresses, and our own optimiser moves the atoms and the cell, with the stress corrected for the finite cutoff."}, "notes": ["Eu's 4f electrons are in the valence. Functionals often place such levels poorly, and we haven't tested rVV10 on them."], "structure": {"cell": {"a": 4.277, "c": 9.997}, "sites": [["Eu", "2a", 0, 0, 0], ["Pd", "4d", 0, 0.5, 0.25], ["Si", "4e", 0, 0, 0.3802]], "relaxed_in": "rVV10", "starting_structure": "a calculated one from the Materials Project", "before_relaxation": {"space_group": "I4/mmm", "cell": {"a": 4.237, "c": 9.953}, "sites": [["Eu", "2a", 0, 0, 0], ["Pd", "4d", 0, 0.5, 0.25], ["Si", "4e", 0, 0, 0.3785]]}}, "values": {"volume_Å3_per_atom": 18.29, "density_g_per_cm3": 7.64, "formation_energy_eV_per_atom": -0.768, "band_gap_eV": 0.0, "magnetic_order": "antiferromagnetic", "net_spin_moment_μB_per_formula_unit": 0.0, "largest_atomic_spin_moment_μB": 6.63}, "notes_on_the_results": {"notes": ["Relaxed EuPd₂Si₂: space group I4/mmm, 5 atoms in the primitive cell, 18.29 Å³ per atom, 7.64 g/cm³", "Neighbours: Eu has 8 Si at 3.25 Å and 8 Pd at 3.29 Å [2 more Si at 3.80 Å]. Pd has 4 Si at 2.50 Å, 4 Pd at 3.02 Å and 4 Eu at 3.29 Å. Si has 1 Si at 2.40 Å, 4 Pd at 2.50 Å and 4 Eu at 3.25 Å [1 more Eu at 3.80 Å].", "Formation energy: −0.768 eV per atom, from bcc Eu (space group Im-3m, antiferromagnetic in rVV10), fcc Pd (space group Fm-3m, ferromagnetic in rVV10, unlike the real metal) and Si (space group Fd-3m).", "Magnetism: antiferromagnetic, with no net moment. Spins are parallel out to 4.28 Å, and opposed in all of the Eu–Eu pairs at 5.84 Å and in none at 6.05 Å. The spins form alternating (001) layers, 5.0 Å apart. The moments within atomic spheres, whose radii are about 0.4 of each atom's shortest bond and so grow with it, are Eu ±6.63 μB.", "This is the lowest state found from four collinear starts. On the structure relaxed from parallel spins, rougher runs with fewer k-points give the states these energies in meV per Eu, by the share of Eu–Eu pairs that are opposed: this order (none at 4.27 Å and all at 5.86 Å), −13.0; all at 4.27 Å and half at 5.86 Å, −8.2; half at 4.27 Å and half at 5.86 Å, −5.4; parallel, 0. With each relaxed and with the full k-points, this state lies 15.2 meV per Eu below parallel spins.", "Band gap (rVV10): none, so it is a metal. The density of states at the Fermi level, averaged over about 0.1 eV, is 0.98 per eV per atom."]}, "run_times": {"this_calculation": ["VASP, rVV10 single point, 7 runs (spin-polarised): from 48 s (5 atoms, 75 k-points, light settings) to 5.2 min (10 atoms, 128 k-points, light settings) on 16 vCPUs, summing to 19 min.", "The learned potential PET-OMat, finite-difference Hessian to precondition DFT's relaxation, 4 runs: from 9 s (5 atoms) to 10 s (10 atoms) on 4 vCPUs (AMD EPYC), summing to 39 s.", "VASP, rVV10 relaxation, 4 runs (spin-polarised): from 4.5 min (5 atoms, 200 k-points, 6 steps) to 12 min (10 atoms, 256 k-points, 3 steps) on 16 vCPUs, summing to 28 min.", "VASP, rVV10 single point with band energies, with its SCF unconverged (10 atoms, 256 k-points, spin-polarised): 15 min on 16 vCPUs (AMD EPYC).", "VASP, check of an input that wasn't run, unfinished: 1 s on 16 vCPUs (Intel Xeon).", "VASP, rVV10 single point with band energies (10 atoms, 256 k-points, bands at 72 k-points, spin-polarised): 14 min on 16 vCPUs (Intel Xeon).", "Together these used 20 vCPU-hours."]}}